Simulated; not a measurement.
{"formula": "Ti2MnCoPt2Ga2", "space_group": "P-4m2", "property": "electric field gradients and quadrupole couplings", "method": {"name": "r²SCAN", "program": "dft", "known_error": "These runs use the DFT code's usual PAW data, as the ground state did."}, "notes": ["The gradients are for atoms at rest. Vzz is the tensor's principal value of largest size. A coupling is the size of eQVzz/h, for the isotope's tabulated quadrupole moment Q (Stone, IAEA, INDC(NDS)-0833, 2021). A site's number counts its element's sites in the structure's order.", "Spin–orbit coupling is left out, which can move the gradients at and beside Pt. In our tests it moved some heavy elements' by next to nothing, and Bi's in Bi₂Se₃ by over half.", "The gradients are those of the magnetic state, whose order, uneven filling of the orbitals or slight distortion can give a site a gradient or an asymmetry that the structure's symmetry forbids. Where it makes a site's atoms differ, the largest is given. An NQR line leaves out the hyperfine field of that order, which would split it.", "The remaining notes are on the crystal's structure and ground state.", "r²SCAN puts the magnetic metals Cr, Fe and Co too low in energy beside many of their compounds, so one that has been made can seem unstable, most of all where that element is among its competing phases.", "r²SCAN can give a metal moments that are too large, or that the real one lacks, and can choose the wrong order."], "caution": "Some of these results are doubtful; see the notes after them.", "structure": {"cell": {"a": 4.298, "c": 6.208}, "sites": [["Ti", "2g", 0, 0.5, 0.255], ["Mn", "1a", 0, 0, 0], ["Co", "1c", 0.5, 0.5, 0.5], ["Pt", "1b", 0.5, 0.5, 0], ["Pt", "1d", 0, 0, 0.5], ["Ga", "2g", 0, 0.5, 0.7462]], "relaxed_in": "r²SCAN", "starting_structure": "a calculated one from the Open Quantum Materials Database"}, "values": {"sites": {"Ti": {"Vzz_1e21_V_per_m2": -0.73, "asymmetry": 0.28, "isotope": "49Ti", "quadrupole_coupling_size_MHz": 4.33, "highest_NQR_line_MHz": 0.921}, "Mn": {"Vzz_1e21_V_per_m2": -0.1, "asymmetry": 0.0, "isotope": "55Mn", "quadrupole_coupling_size_MHz": 0.815, "highest_NQR_line_MHz": 0.244}, "Co": {"Vzz_1e21_V_per_m2": 0.48, "asymmetry": 0.0, "isotope": "59Co", "quadrupole_coupling_size_MHz": 4.88, "highest_NQR_line_MHz": 1.04}, "Pt1": {"Vzz_1e21_V_per_m2": 1.82, "asymmetry": 0.0, "Vzz_axis": "along c"}, "Pt2": {"Vzz_1e21_V_per_m2": -1.21, "asymmetry": 0.0, "Vzz_axis": "along c"}, "Ga": {"Vzz_1e21_V_per_m2": -1.18, "asymmetry": 0.11, "isotope": "69Ga", "quadrupole_coupling_size_MHz": 4.86, "highest_NQR_line_MHz": 2.44}}}, "ground_state": {"method": "r²SCAN", "program": "dft", "energy_above_hull_meV_per_atom": 94, "magnetic_order": "ferrimagnetic", "kind_of_order_is_decided_in_this_method": false}, "notes_on_the_results": {"notes": ["By Löwdin's projections in the DFT code, Pt1's d orbitals hold 8.91 electrons, and dxy + dx²−y² − (dxz + dyz)/2 − dz² is −0.01, with z along the axis of Vzz; Pt2's d orbitals hold 8.91 electrons, and dxy + dx²−y² − (dxz + dyz)/2 − dz² is 0.00, with z along the axis of Vzz. These counts move charge from anions to cations, so they compare only between sites with like neighbours, and to about 0.03 electron. A positive imbalance makes Vzz more positive, but uneven p orbitals, which aren't counted, often outweigh it.", "The gradient at Pt1 and Pt2 is what is left of large parts that cancel.", "At Ti, Mn, Co and Ga, a coarser mesh of k-points may change the gradient by up to a quarter, or by 0.04 × 10²¹ V/m² where it is small.", "We haven't compared a gradient at Pt1 and Pt2 with measurement, so the known error doesn't cover it.", "The remaining notes are on the crystal's structure and ground state.", "The magnetic order is undecided, since the lowest states are too close to rank with confidence."]}, "run_times": {"this_property": ["r²SCAN single point with electric field gradients (8 atoms, 3,528 k-points, spin-polarised): 5.2 min on 16 vCPUs (Intel Xeon).", "r²SCAN single point with electric field gradients on a coarser k-mesh as a check (8 atoms, 1,620 k-points, spin-polarised): 4.0 min on 4 vCPUs (Intel Xeon).", "r²SCAN single point (8 atoms, 720 k-points, spin-polarised): 2.5 min on 4 vCPUs (AMD EPYC).", "Together these used 1.8 vCPU-hours."]}}